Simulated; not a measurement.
{"formula": "Sc2Hf2Rh3", "space_group": "R-3m", "property": "optical response and colour of a metal", "method": {"name": "r²SCAN", "program": "dft", "known_error": "In our tests on 21 metals, its reflectance near 633 nm missed the measured one by 4 percentage points in the median, but by 19 to 28 in copper, TiN and AuAl₂, and in an earlier test by 38 in VN."}, "notes": ["The spectrum is that of independent particles, without local fields or spin–orbit coupling. The free electrons' damping isn't calculated, but taken as 0.1 eV. The transitions between bands are smeared by 0.1 eV, and their lifetimes, which would smooth peaks and dips, are left out.", "A reflectance is a flat surface's at normal incidence, and the colour is that of its mirror reflection in daylight. They and ε are means over polarisations. The film is free-standing and has that mean ε, and the sunlight is AM1.5G. The sphere is far smaller than the wavelength, and a value for a range is a mean over photon energy. The dip is the lowest clear local minimum from 390 to 750 nm, and its place is only rough.", "The lowest plasmon is taken as the first energy at which ε₁ rises through zero with an ε₂ under 2, or under 5 if that zero is sharp. The strongest peak of energy loss can lie far higher. Over 8 eV ε₁ often grazes zero, so the plasmon can be many eV wide, and another zero could have counted. Its energy hasn't been tested against measurement."], "values": {"unscreened_plasma_energy_of_free_electrons_eV": 4.05, "least_unscreened_plasma_energy_over_polarisations_eV": 3.24, "polarisation_of_plasmon_and_onset": "across c", "lowest_plasmon_eV": 12.11, "interband_onset_eV": null, "reflectance_percent": {"450 nm": 35, "550 nm": 50, "633 nm": 50, "650 nm": 50}, "permittivity_at_633_nm": {"ε1": 2.4, "ε2": 18}, "dip_in_reflectance": {"wavelength_nm": 440, "reflectance_percent": 35}, "interband_ε2": {"0.5 eV": 12, "0.75 eV": 18, "1 eV": 21, "1.25 eV": 26, "1.5 eV": 27, "2 eV": 18, "3 eV": 9.7, "5 eV": 13}, "colour_CIELAB": {"L*": 75, "a*": -3, "b*": 13, "C*": 14}, "sunlight_absorbed_by_an_opaque_piece_percent": 49, "daylight_through_a_10_nm_film_percent": 29, "width_of_hyperbolic_range_eV": 0.0, "absorption_of_a_small_sphere_in_water_um2_per_um3": {"400 to 700 nm": 17, "700 to 1350 nm": 5.1}, "mean_interband_ε2_from_800_to_2500_nm": 22}, "structure": {"cell": {"a": 4.516, "c": 22.528}, "sites": [["Sc", "6c", 0, 0, 0.1282], ["Hf", "6c", 0, 0, 0.3785], ["Rh", "3a", 0, 0, 0], ["Rh", "6c", 0, 0, 0.255]], "relaxed_in": "r²SCAN", "starting_structure": "a calculated one from the Alexandria database"}, "ground_state": {"method": "r²SCAN", "program": "dft", "energy_above_hull_meV_per_atom": 25, "magnetic_order": "none"}, "notes_on_the_results": {"notes": ["The free electrons' plasma energy is 4.05 eV (4.4 across c and 3.2 along c). The plasmon is given for light polarised across c, where the crystal conducts best. That polarisation's ε₁ first rises through zero at 0.80 eV, but with an ε₂ of 21 that is too damped to count as a plasmon. The lowest zero that is sharp, or has little loss, is the plasmon at 12.11 eV.", "Up to 8 eV, the mean ε₂ of the transitions between bands has local peaks of 27 at 1.4 eV and 16 at 4.4 eV. For light polarised across c, the ε₂ of the transitions between bands is already over 1 at 0.3 eV, the lowest energy that is looked at, so no onset is given. A clear window, in which it stays under 1 just above the plasmon, is looked for only where the plasmon lies under 5 eV.", "Between 0.5 and 5 eV, a small sphere of it in water absorbs with its most prominent peak at 2.60 eV, where its cross-section for each volume is 23 μm² per μm³ and ε is 1.1 + 9.6i for the polarisation that absorbs most. By 5 eV that cross-section has risen further, to 42. The sphere's plasmon needs ε₁ near −3.5 and a small ε₂.", "From 2.18 eV to 2.52 eV, ε₁ is negative for one polarisation and positive for another, and that is the widest of several such stretches. But to count as hyperbolic it has to be larger in size than ε₂ in both, and no such range is 0.05 eV wide. Within that stretch it comes nearest at 2.36 eV, where ε is −0.99 + 14i across c and 0.97 + 14i along c."]}, "run_times": {"this_property": ["r²SCAN single point with independent-particle optics (7 atoms, 500 k-points, 137 bands, k·p interpolation between the k-points): 83 s on 4 vCPUs (AMD EPYC)."]}}